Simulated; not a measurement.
{"formula": "C4H6Cl4N2Te", "space_group": "P-1", "property": "refractive index and optical absorption", "method": {"name": "r²SCAN+rVV10 by independent particles, moved to HSE06's gap, without excitons, local fields, phonons or spin–orbit coupling", "program": "dft", "known_error": "In our tests on three crystals of molecules or rare-gas atoms the refractive index was 6 to 9% too high, partly because their relaxed cells are denser than the measured ones."}, "notes": ["Local fields, which are strong in a molecule or a molecular ion, would lower the index most along its bonds, and can halve the birefringence. If p, d or f levels of Te form a band edge, spin–orbit coupling mixes them, which can brighten a weak or forbidden transition, though not one that parity forbids, and can shrink the spread between polarisations.", "The onsets rest on HSE06's gap, which is too narrow in such crystals, and leave out excitons, which lower a real edge and so take back much of that error, or reverse it. In our two tests, that gap lay 0.3 and 0.4 eV above the measured edge of absorption.", "The remaining notes are on the crystal's structure and ground state.", "In a crystal of molecules, the gap in r²SCAN+rVV10 was typically 35 to 45% narrower than by G₀W₀ in our tests.", "With spin–orbit coupling a gap in r²SCAN+rVV10 is usually too narrow, so it needn't be nearer the real one than the gap without."], "caution": "Some of these results are doubtful; see the notes after them.", "structure": {"cell": {"a": 5.844, "b": 7.284, "c": 12.419, "alpha": 89.24, "beta": 89.24, "gamma": 84.47}, "sites": [["C", "2i", 0.0086, 0.1043, 0.1174], ["C", "2i", 0.0358, 0.7612, 0.4944], ["C", "2i", 0.148, 0.2366, 0.4273], ["C", "2i", 0.1915, 0.7716, 0.9061], ["H", "2i", 0.098, 0.1702, 0.3541], ["H", "2i", 0.1586, 0.6873, 0.977], ["H", "2i", 0.185, 0.3772, 0.4075], ["H", "2i", 0.2335, 0.6822, 0.8375], ["H", "2i", 0.3019, 0.1602, 0.4599], ["H", "2i", 0.3364, 0.851, 0.9216], ["N", "2i", 0.171, 0.0056, 0.1343], ["N", "2i", 0.1851, 0.7589, 0.4326], ["Te", "2i", 0.4246, 0.7546, 0.2488], ["Cl", "2i", 0.2191, 0.5006, 0.1745], ["Cl", "2i", 0.3372, 0.2612, 0.9053], ["Cl", "2i", 0.3415, 0.4703, 0.654], ["Cl", "2i", 0.3499, -0.0008, 0.6774]], "relaxed_in": "r²SCAN+rVV10", "starting_structure": "a measured one from the Crystallography Open Database"}, "values": {"refractive_index_at_long_wavelengths": 1.84, "electronic_permittivity": 3.39, "refractive_index_at_589_nm": 1.89, "refractive_index_at_589_nm_by_polarisation": {"at 35° from c": 1.85, "at 43° from a": 1.86, "at 41° from b": 1.97}, "birefringence_at_long_wavelengths": 0.097, "birefringence_at_589_nm": 0.125, "abbe_number": 22, "onset_of_direct_absorption_at_1_per_μm_eV": 4.38, "onset_above_band_gap_eV": 0.15, "onset_of_direct_absorption_at_10_per_μm_eV": 4.47, "direct_absorption_at_589_nm_per_μm": 0, "efficiency_of_an_ideal_solar_cell_0.5_μm_thick_by_direct_absorption_percent": 0.0}, "ground_state": {"method": "r²SCAN+rVV10", "program": "dft", "energy_above_hull_meV_per_atom": 273, "magnetic_order": "none"}, "notes_on_the_results": {"notes": ["Every transition is moved up by 0.71 eV, which makes the least direct gap 4.26 eV, as in HSE06. The band gap in HSE06 is 4.23 eV, and without phonons nothing is absorbed between the two.", "The transition across r²SCAN+rVV10's least direct gap, at Γ, is forbidden or nearly so: its Kane energy 2|p|²/m is under 0.01 eV. The first transition at that point whose mean Kane energy is 1 eV or more lies 0.88 eV higher.", "Some polarisation reaches 1 per μm at 4.35 eV, and at 4.59 eV all of them do, a spread of 0.24 eV. The first polarisation lies at 24° from a and the last at 28° from c, 75° apart.", "Up to 11 eV, the mean ε₂, smoothed by 0.1 eV, has peaks of 7.3 at 5.2 eV, 5.0 at 7.7 eV and 4.2 at 9.2 eV.", "Spin–orbit coupling, which is left out, narrows the least direct gap by 0.16 eV, and may move the onsets by as much.", "The remaining notes are on the crystal's structure and ground state.", "Its volume ends 5% smaller than in the measured structure from which it began. The calculation leaves out thermal and zero-point expansion."]}, "run_times": {"this_property": ["HSE06 single point with band energies (34 atoms, 12 k-points, bands at 6 k-points): 13 s on 16 vCPUs (AMD EPYC).", "r²SCAN+rVV10 single point with independent-particle optics (34 atoms, 40 k-points, 20-point k-mesh for the optics, 185 bands, k·p interpolation between the k-points): 47 s on 16 vCPUs (Intel Xeon).", "r²SCAN+rVV10 single point with independent-particle optics (34 atoms, 40 k-points, 1 k-point for the optics, 61 empty bands): 30 s on 16 vCPUs (Intel Xeon).", "Together these used 24 vCPU-minutes."]}}